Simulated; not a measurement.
{"formula": "Cd2TeSe", "space_group": "I-42d", "property": "point defect", "of": {"defect": "Te vacancy"}, "method": {"name": "DD-RSH-CAM supercell at one k-point, with the atoms held where r²SCAN+rVV10 left them after a search in PBEsol, and corrected for its size", "program": "VASP 6.6.1, with our DFT code for the band gap and the permittivities, and pydefect 0.10.1 for the correction", "known_error": "Seven anion vacancies' levels were 0.2 eV from measured ones on average."}, "notes": ["Charges from +2 to 0 were calculated, in a supercell of 48 atoms whose images lie 11.8 Å apart. There, at one mean-value k-point, away from Γ, VASP relaxed seven defect structures with PBEsol, and then, with r²SCAN+rVV10, the best at each charge that the defect held. A relaxation stops, often at its first step in the second functional, once it is predicted to gain under 4 meV more in the first or 8 meV in the second, and that gain is counted. One that runs out of steps may have up to 50 meV left. The size correction (after Kumagai and Oba) uses a static permittivity of 10.3.", "The remaining notes are on the crystal's structure and ground state.", "Without spin–orbit coupling, a narrow gap in r²SCAN+rVV10 of a compound of Sb, Te, Hg or Tl can be too wide as well as too narrow.", "With spin–orbit coupling a gap in r²SCAN+rVV10 is usually too narrow, so it needn't be nearer the real one than the gap without."], "caution": "Some of these results are doubtful; see the notes after them.", "values": {"host_band_gap_eV": 1.88, "stable_charges": [2, 0], "further_charges_may_be_stable": true, "transition_levels": [{"charges": "+2/0", "above_valence_band_eV": 1.32, "below_conduction_band_eV": 0.57}]}, "structure": {"cell": {"a": 6.308, "c": 12.609}, "sites": [["Cd", "8d", 0.2721, 0.25, 0.125], ["Te", "4a", 0, 0, 0], ["Se", "4b", 0, 0, 0.5]], "relaxed_in": "r²SCAN+rVV10", "starting_structure": "a calculated one from the Alexandria database"}, "ground_state": {"method": "r²SCAN+rVV10", "program": "our DFT code", "energy_above_hull_meV_per_atom": 7, "magnetic_order": "none"}, "notes_on_the_results": {"notes": ["VASP then ran DD-RSH-CAM on two of the defect's structures and on the perfect cell, with the atoms held. Those are the states that were stable in r²SCAN or might become so, and the hybrid hasn't tested any other charge. The valence-band top is the perfect cell's highest level, moved by r²SCAN's step from its k-point to the true top, and the gap of 1.9 eV is DD-RSH-CAM's by our DFT code. These values leave out spin–orbit coupling, which narrows the ground state's gap by 0.19 eV. DD-RSH-CAM's share of exact exchange falls from 100% at short range to 14% at long range, which is the inverse of the crystal's electronic permittivity, and is half way between at 0.4 Å.", "As the Fermi level rises through the gap, the defect's charge goes from +2 to 0. (+2/0) lies 1.32 eV above the valence-band top and 0.57 eV below the conduction-band bottom. It takes more than one electron at once (negative U), and there the charge +1 lies 0.51 eV higher by a hydrogen-like estimate. No negative state was found to be stable in the gap.", "Counting from the valence-band top, the study from r²SCAN+rVV10's energies, in HSE06's gap of 1.5 eV, has (+2/0) at 0.87 eV. That puts (+2/0) 0.59 eV below HSE06's conduction-band bottom.", "At a charge of +2, its 4 nearest Cd (at first 2.81 Å away) move about 0.6 Å outwards. At a charge of 0, its 4 nearest Cd (at first 2.81 Å away) move by up to 0.5 Å outwards and 0.9 Å inwards.", "No run was made at a negative charge, since the search stops where PBEsol shows no level of the defect's own for more electrons, so such a state isn't ruled out."]}, "run_times": {"this_property": ["Our DFT code, r²SCAN DFPT permittivity and Born charges with their ground state (8 atoms, 5×5×5 k-mesh, 7×7×7 k-mesh for the density and further k-points of its own for the field's response): 1.8 min on 16 vCPUs (AMD EPYC).", "Our DFT code, RPA@r²SCAN dielectric matrix at one q-point with its ground state (8 atoms, 4 k-points, 1,046 empty bands, 150 eV screening cutoff): 41 s on 16 vCPUs (Intel Xeon).", "Our DFT code, DD-RSH-CAM single point (8 atoms, 75 k-points): 79 s on 16 vCPUs (Intel Xeon).", "Our DFT code, r²SCAN single point, 2 runs (8 atoms): 8 s (36 k-points) and 12 s (147 k-points) on 4 vCPUs (AMD EPYC).", "Our DFT code, r²SCAN single point with band energies, 3 runs (8 atoms): from 8 s (75 k-points, bands at 4 k-points) to 13 s (36 k-points, bands at 39 k-points) on 4 vCPUs (AMD EPYC), summing to 30 s.", "Our DFT code, HSE06 single point (8 atoms, 75 k-points): 37 s on 16 vCPUs (AMD EPYC).", "Our DFT code, r²SCAN DFPT Γ-point phonons, permittivity and Born charges with their ground state (8 atoms, 5×5×5 k-mesh, 7×7×7 k-mesh for the density and further k-points of its own for the field's response): 2.1 min on 16 vCPUs (AMD EPYC).", "pydefect, finite-size charge corrections, 6 runs: 2 s each on 4 vCPUs (AMD EPYC), summing to 12 s.", "Its runs, timed or not, include those on the perfect crystal, and the semilocal search for the defect's structures."]}}